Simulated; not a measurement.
{"what": "The passage of one Mo atom through monolayer h-BN with no defect, at 2% biaxial tension.", "series": ["Metals through monolayer h-BN with no defect, at 2% biaxial tension (the metal changes)", "Mo through monolayer h-BN with no defect, under biaxial tension (the strain changes)"], "method": "Plane-wave PAW DFT in our DFT code, with a smooth cutoff about 510 eV, Gaussian smearing of 0.01 eV, a dipole correction and a search for lower electronic states at each minimum and top. Structures, and every value that names no other method, are from r²SCAN+rVV10 on Γ alone, at its own lattice constant. The values of HSE06+rVV10, rev-vdW-DF2, RPBE are single points at those structures, and not their own minima or saddles. HSE06's rVV10 has our DFT code's own fitted damping. RPBE has no dispersion. The periodic cell is neutral, with one guest, and the sheet free-standing, with no substrate, metal film or field. Energies are static, with no zero-point or thermal terms, and with collinear spin and no spin–orbit coupling.", "search": "The learned potential PET-MAD-S 1.6 proposed the structures: it dropped the atom on up to ten spots of each face (or of one, where they're alike) and put it at 16 random places in the sheet, all within 2.3 Å of the cell's middle, and relaxed 3 ways through, of which 1 had its minima relaxed in DFT. The minima and tops given here were then relaxed in r²SCAN+rVV10, with every atom free and the cell fixed, the tops by a climbing elastic band. The atom was also dropped on any of the usual sites that those lacked in r²SCAN+rVV10 itself. The path is the lowest over all those hops, which may be joined through copies by symmetry. Hops that looked far lower than the highest weren't climbed. No path was tried on which the atom stays behind in place of one of the sheet's, so a lower route may exist.", "lab_check": "The barriers are unchecked, as we found no measured one for a metal's passage through a known opening. Against related measurements, mostly on supported sheets or bulk crystals, r²SCAN+rVV10 missed two of our marks. Taking a top under the free atom's energy plus 0.3 eV as passable, it gave 4 of 5 reported outcomes (3 of them inferred with DFT's help), but not the only one that was blocked, Au at bilayer silica. For K on graphene it gave a binding 46% (0.46 eV) stronger, and a height just over 7% lower, than those on graphite, against marks of 25% and 7%. It met our marks on 6 bond lengths in graphene's holes (1.2% off on average; 4 are EXAFS fits of N-doped carbon powders) and on adatoms' sites and magnetism (5 of 6 right, but not Co's site).", "known_errors": "The search can miss a lower path or minimum. A second one, with other random starts and twice the effort, moved 5 of 58 random cases' barriers by over 0.1 eV: one down by 0.4 eV (53%), and four up by 8 to 14%. Another learned potential led DFT to a barrier over 0.1 eV lower in 2 of 27 (by 4 to 5%), and to such a deeper minimum in 1 of 28 (by 7% of its binding). Cells about twice as large moved 10 barriers by 0.05 eV on average (1.5% of their mean, but 45% of the smallest), and their binding energies by up to 7%, though the cases that depend most on the k-mesh weren't among them. In 4 cases VASP, on the same structures, differed by up to 0.02 eV in the barrier (at most 8%) and up to 0.13 eV in the binding energy (29% of that one).", "definitions": "A minimum counts if the guest has pulled none of the sheet's atoms from its place, or else only where no other was found. A landing is the lowest such one that an atom dropped from that side relaxed into, which can lie within the sheet, or at which the proposed paths stopped at over 0.5 Å from the middle on that side, if the way from there has the same top. A barrier is the path's top over that landing, so it leaves out the energy to get away again afterwards. The binding energy is the free atom's and the empty sheet's, less that of the deepest minimum that counts, which needn't lie on the path. A height is over the sheet's middle plane, as that lies about the atom. The solid metal is bcc Mo.", "empty_sheet": {"cell": "B36N36", "unstrained_lattice_constant_A": 2.499, "faces_are_alike": true, "widest_straight_channel_radius_to_the_nuclei_A": 1.47, "buckling_A": 0.0, "cell_moment_muB": {"r²SCAN+rVV10": 0.0, "HSE06+rVV10": 0.0, "rev-vdW-DF2": 0.0, "RPBE": 0.0}, "highest_filled_and_lowest_empty_level_from_the_upper_vacuum_eV": {"r²SCAN+rVV10": [-6.12, -0.92], "HSE06+rVV10": [-6.66, -1.05]}}, "free_atom_moment_muB": {"r²SCAN+rVV10": 6.0, "HSE06+rVV10": 6.0, "rev-vdW-DF2": 6.0, "RPBE": 6.0}, "outcome": "In r²SCAN+rVV10 the cell's moment is 6 μB at the upper landing and 0 at the top, so the barrier assumes that the spin changes freely on the way.", "energies": {"barrier_from_above_eV": {"r²SCAN+rVV10": 5.54, "HSE06+rVV10": 5.72, "rev-vdW-DF2": 4.53, "RPBE": 5.06}, "binding_energy_eV": {"r²SCAN+rVV10": 0.26, "HSE06+rVV10": 0.24, "rev-vdW-DF2": 0.27, "RPBE": -0.13}, "top_over_the_free_atom_eV": {"r²SCAN+rVV10": 5.28, "HSE06+rVV10": 5.48, "rev-vdW-DF2": 4.26, "RPBE": 5.19}, "deepest_minimum_over_the_solid_metal_eV": {"r²SCAN+rVV10": 5.73}, "top_over_the_solid_metal_eV": {"r²SCAN+rVV10": 11.27}}, "agreement": {"barrier_from_above": "The 4 functionals span 1.19 eV (21% of r²SCAN+rVV10's value), and agree on the sign.", "binding_energy": "The 4 functionals span 0.40 eV (154% of r²SCAN+rVV10's value), and differ in sign.", "top_over_the_free_atom": "The 4 functionals span 1.22 eV (23% of r²SCAN+rVV10's value), and agree on the sign."}, "rates": {"about": "log₁₀ of the passages a second of an atom at the upper landing, by Arrhenius's law with an assumed, and not calculated, attempt frequency of 10¹³ per second. It leaves out getting away on the far side, and the atom's leaving by easier ways.", "at_100_C": {"r²SCAN+rVV10": -61.8, "HSE06+rVV10": -64.3, "rev-vdW-DF2": -48.2, "RPBE": -55.3, "spread_in_decades": 16.1}, "at_400_C": {"r²SCAN+rVV10": -28.5, "HSE06+rVV10": -29.8, "rev-vdW-DF2": -20.9, "RPBE": -24.9, "spread_in_decades": 8.9}}, "landing_from_above": {"height_A": 2.96, "nearest_neighbours_A": {"N": [2.96], "B": [3.28, 3.31, 3.33]}, "guest_hirshfeld_moment_muB": 5.68, "guest_bader_charge_e": 0.07, "largest_move_of_a_sheet_atom_A": 0.01, "cell_moment_muB": {"r²SCAN+rVV10": 6.0, "HSE06+rVV10": 6.0, "rev-vdW-DF2": 6.0, "RPBE": 6.0}, "highest_filled_and_lowest_empty_level_from_the_upper_vacuum_eV": {"r²SCAN+rVV10": [-4.33, -1.44], "HSE06+rVV10": [-4.47, -1.79]}}, "top_of_the_path": {"height_A": -0.64, "nearest_neighbours_A": {"N": [1.94, 2.1, 2.41], "B": [1.98, 2.07, 2.4]}, "guest_hirshfeld_moment_muB": 0.07, "guest_bader_charge_e": 1.02, "sheet_bonds_opened": ["B–N from 1.47 to 3.34 Å", "B–N from 1.47 to 2.90 Å"], "largest_move_of_a_sheet_atom_A": 2.04, "cell_moment_muB": {"r²SCAN+rVV10": 0.0, "HSE06+rVV10": 0.0, "rev-vdW-DF2": 0.0, "RPBE": 0.0}, "highest_filled_and_lowest_empty_level_from_the_upper_vacuum_eV": {"r²SCAN+rVV10": [-4.45, -3.01], "HSE06+rVV10": [-5.0, -2.72]}, "energy_of_bending_the_sheet_alone_eV": 11.8}, "path": {"about": "From above to below, in r²SCAN+rVV10. Energies count from the landing from above, and the images' include the smearing's entropy.", "steps": [{"minimum_eV": 0.0, "height_A": 2.96, "nearest_neighbours_A": {"N": [2.96], "B": [3.28, 3.31, 3.33]}}, {"hop": "climbed", "top_eV": 5.54, "images_height_A": [2.96, 2.94, 2.95, 2.35, 1.61, 0.88, -0.06, -0.64, -1.34], "images_eV": [0.0, 0.01, 0.0, 0.47, 4.31, 5.31, 5.27, 5.54, 3.97], "images_cell_moment_muB": [6.0, 6.0, 6.0, 6.0, 2.0, 0.0, 0.0, 0.0, 2.0]}, {"minimum_eV": 3.97, "height_A": -1.34, "nearest_neighbours_A": {"N": [2.0, 2.01], "B": [2.0, 2.12, 2.49]}}, {"hop": "climbed", "top_eV": 4.11, "images_height_A": [-1.34, -1.51, -1.97, -2.72, -2.99, -2.96], "images_eV": [3.97, 4.11, 1.94, 0.14, 0.01, 0.0], "images_cell_moment_muB": [2.0, 2.0, 4.0, 6.0, 6.0, 6.0]}, {"minimum_eV": 0.0, "height_A": -2.96, "nearest_neighbours_A": {"N": [2.96], "B": [3.28, 3.31, 3.33]}}]}, "structures": {"about": "Cartesian positions in Å, from r²SCAN+rVV10, of the guest and of 24 of the sheet's atoms about its way.", "cell": [[15.296, 0.0, 0.0], [-7.648, 13.247, 0.0], [0.0, 0.0, 14.0]], "empty": ["B 0.00 1.47 0.00", "N 1.27 0.74 0.00", "B -1.27 3.68 0.00", "N 0.00 2.94 0.00", "B 2.55 -2.94 0.00", "B 1.27 -0.74 0.00", "N 2.55 -1.47 0.00", "B 2.55 1.47 0.00", "N 3.82 0.74 0.00", "B 1.27 3.68 0.00", "N 2.55 2.94 0.00", "B 3.82 -0.74 0.00", "N -3.82 0.74 0.00", "B -2.55 -2.94 0.00", "N -1.27 -3.68 0.00", "B -3.82 -0.74 0.00", "N -2.55 -1.47 0.00", "B -2.55 1.47 0.00", "N -1.27 0.74 0.00", "N -2.55 2.94 0.00", "B 0.00 -2.94 0.00", "N 1.27 -3.68 0.00", "B -1.27 -0.74 0.00", "N 0.00 -1.47 0.00"], "landing_from_above": ["Mo 1.25 0.68 2.95", "B -0.01 1.47 0.00", "N 1.27 0.74 -0.01", "B -1.28 3.68 0.00", "N 0.00 2.94 -0.01", "B 2.55 -2.95 0.00", "B 1.27 -0.74 0.00", "N 2.55 -1.47 -0.01", "B 2.55 1.47 0.00", "N 3.83 0.74 -0.01", "B 1.27 3.68 0.00", "N 2.55 2.94 -0.01", "B 3.83 -0.74 0.00", "N -3.82 0.74 0.00", "B -2.55 -2.94 0.00", "N -1.27 -3.68 0.00", "B -3.82 -0.74 0.00", "N -2.55 -1.47 0.00", "B -2.55 1.47 0.00", "N -1.28 0.74 -0.01", "N -2.55 2.94 0.00", "B 0.00 -2.95 0.00", "N 1.27 -3.68 0.00", "B -1.28 -0.74 0.00", "N 0.00 -1.47 -0.01"], "top_of_the_path": ["Mo 0.46 -0.28 -1.02", "B -0.05 1.64 0.32", "N 1.21 0.93 0.30", "B -1.31 3.77 0.24", "N -0.04 3.08 0.31", "B 2.59 -3.05 -0.18", "B 1.67 -1.65 -1.78", "N 2.65 -1.64 -0.68", "B 2.52 1.53 0.11", "N 3.76 0.72 -0.10", "B 1.26 3.76 0.23", "N 2.53 3.00 0.16", "B 3.82 -0.75 -0.30", "N -3.85 0.78 0.09", "B -2.52 -2.92 -0.15", "N -1.26 -3.68 -0.27", "B -3.85 -0.70 0.04", "N -2.58 -1.43 -0.06", "B -2.61 1.56 0.14", "N -1.32 0.85 0.14", "N -2.58 3.01 0.20", "B 0.10 -3.17 -0.65", "N 1.32 -3.76 -0.07", "B -1.39 -0.62 -0.16", "N 0.42 -2.26 -1.72"]}, "run_times": ["relaxation with r²SCAN+rVV10 in our DFT code (2 atoms): 4 s on 8 vCPUs (AMD EPYC).", "starting structures, relaxed by the learned potential PET-MAD-S 1.6 (72 atoms): 57 s on 4 vCPUs (AMD EPYC).", "r²SCAN+rVV10 relaxations in our DFT code, with searches for lower electronic states, 8 runs (72 to 73 atoms): 24 to 566 s each on 16 vCPUs (AMD EPYC).", "a search for resting places and paths, by the learned potential PET-MAD-S 1.6 (73 atoms): 2,218 s on 8 vCPUs (AMD EPYC).", "r²SCAN+rVV10 climbing elastic band in our DFT code, with a search for lower electronic states at its top, 2 runs (73 atoms): 602 to 836 s each on 16 vCPUs (AMD EPYC).", "single points in our DFT code, with searches for lower electronic states, by r²SCAN+rVV10, rev-vdW-DF2, RPBE, 4 runs (1 to 73 atoms): 44 to 195 s each on 16 vCPUs (AMD EPYC).", "HSE06+rVV10 single point in our DFT code, started from r²SCAN+rVV10's, with searches for lower electronic states, 4 runs (1 to 73 atoms): 12 to 25 s each on one H200.", "single points in our DFT code, with searches for lower electronic states, by r²SCAN+rVV10 (72 atoms): 66 s on 16 vCPUs (AMD EPYC).", "r²SCAN+rVV10 relaxation of the solid metal in our DFT code (1 atoms): 9 s on 8 vCPUs (AMD EPYC)."]}